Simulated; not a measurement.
{"formula": "Ir2ZrSn", "space_group": "P6_3/mmc", "property": "optical response and colour of a metal", "method": {"name": "r²SCAN", "program": "dft", "known_error": "In our tests on 21 metals, its reflectance near 633 nm missed the measured one by 4 percentage points in the median, but by 19 to 28 in copper, TiN and AuAl₂, and in an earlier test by 38 in VN."}, "notes": ["The spectrum is that of independent particles, without local fields or spin–orbit coupling. The free electrons' damping isn't calculated, but taken as 0.1 eV. The transitions between bands are smeared by 0.1 eV, and their lifetimes, which would smooth peaks and dips, are left out.", "A reflectance is a flat surface's at normal incidence, and the colour is that of its mirror reflection in daylight. They and ε are means over polarisations. The film is free-standing and has that mean ε, and the sunlight is AM1.5G. The sphere is far smaller than the wavelength, and a value for a range is a mean over photon energy. The dip is the lowest clear local minimum from 390 to 750 nm, and its place is only rough.", "The lowest plasmon is taken as the first energy at which ε₁ rises through zero with an ε₂ under 2, or under 5 if that zero is sharp. The strongest peak of energy loss can lie far higher. Over 8 eV ε₁ often grazes zero, so the plasmon can be many eV wide, and another zero could have counted. Its energy hasn't been tested against measurement."], "values": {"unscreened_plasma_energy_of_free_electrons_eV": 4.36, "least_unscreened_plasma_energy_over_polarisations_eV": 3.4, "polarisation_of_plasmon_and_onset": "across c", "lowest_plasmon_eV": 13.94, "interband_onset_eV": null, "reflectance_percent": {"450 nm": 48, "550 nm": 50, "633 nm": 45, "650 nm": 44}, "permittivity_at_633_nm": {"ε1": 11, "ε2": 18}, "dip_in_reflectance": {"wavelength_nm": 700, "reflectance_percent": 42}, "interband_ε2": {"0.5 eV": 36, "0.75 eV": 40, "1 eV": 20, "1.25 eV": 15, "1.5 eV": 19, "2 eV": 18, "3 eV": 20, "5 eV": 9.5}, "colour_CIELAB": {"L*": 75, "a*": -3, "b*": 0, "C*": 3}, "sunlight_absorbed_by_an_opaque_piece_percent": 48, "daylight_through_a_10_nm_film_percent": 21, "width_of_hyperbolic_range_eV": 0.0, "absorption_of_a_small_sphere_in_water_um2_per_um3": {"400 to 700 nm": 9.0, "700 to 1350 nm": 6.9}, "mean_interband_ε2_from_800_to_2500_nm": 25}, "structure": {"cell": {"a": 4.391, "c": 8.732}, "sites": [["Zr", "2c", "1/3", "2/3", 0.25], ["Ir", "4f", "1/3", "2/3", 0.5971], ["Sn", "2a", 0, 0, 0]], "relaxed_in": "r²SCAN", "starting_structure": "a guess, made by putting other elements into a known structure and scaling its cell"}, "ground_state": {"method": "r²SCAN", "program": "dft", "energy_above_hull_meV_per_atom": 86, "magnetic_order": "none"}, "notes_on_the_results": {"notes": ["The free electrons' plasma energy is 4.36 eV (4.8 across c and 3.4 along c). The plasmon is given for light polarised across c, where the crystal conducts best. That polarisation's ε₁ first rises through zero at 1.12 eV, but with an ε₂ of 19 that is too damped to count as a plasmon. The lowest zero that is sharp, or has little loss, is the plasmon at 13.94 eV.", "Up to 8 eV, the mean ε₂ of the transitions between bands has local peaks of 41 at 0.6 eV, 22 at 2.3 eV and 24 at 3.2 eV. For light polarised across c, the ε₂ of the transitions between bands is already over 1 at 0.3 eV, the lowest energy that is looked at, so no onset is given. A clear window, in which it stays under 1 just above the plasmon, is looked for only where the plasmon lies under 5 eV.", "At 633 nm, by axis, ε is 12 + 24i across c and 9.5 + 7.1i along c. Depending on the polarisation, it reflects 52% across c and 33% along c, a contrast of 19 points.", "Between 0.5 and 5 eV, a small sphere of it in water absorbs with its most prominent peak at 1.64 eV, where its cross-section for each volume is 8.4 μm² per μm³ and ε is 3.8 + 8.2i for the polarisation that absorbs most. By 5 eV that cross-section has risen further, to 50. The sphere's plasmon needs ε₁ near −3.5 and a small ε₂.", "From 3.17 eV to 4.52 eV, ε₁ is negative for one polarisation and positive for another, and that is the widest of several such stretches. But to count as hyperbolic it has to be larger in size than ε₂ in both, and no such range is 0.05 eV wide. Within that stretch it comes nearest at 3.92 eV, where ε is −4.6 + 10i across c and 2.4 + 16i along c."]}, "run_times": {"this_property": ["r²SCAN single point with independent-particle optics (8 atoms, 500 k-points, 135 bands, k·p interpolation between the k-points): 79 s on 4 vCPUs (AMD EPYC)."]}}